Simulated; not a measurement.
{"formula": "La4GeAsS2", "space_group": "P2/m", "property": "orbital make-up of the electronic states", "method": {"name": "r²SCAN+rVV10, with Löwdin's projections of the states", "program": "our DFT code", "known_error": "In our tests on 61 crystals, our DFT code and VASP agreed within 0.05 eV on a centre and 1 point on a share nine times in ten, but another choice of orbitals often changes a share by 10 to 60% of itself, and typically moves a centre by 0.1 eV, or by 0.3 for an early metal's d and 0.7 for a metal's p."}, "notes": ["Our DFT code projects the states on free atoms' orbitals, made orthogonal by Löwdin's method, and our own script averages over energy, so counts and shares are approximate.", "A shell's centre is the mean energy of the middle 80% of its filled states, over all its element's atoms, and its marks are the means around their 10% and 90% points. Its count includes its share of the bonds, so a formally empty shell has one too.", "Energies are from the Fermi level, and states are counted down to −12 eV, or −17 for La 5d, Ge 4s, Ge 4p, As 4s, As 4p and S 3p. A shell may have gaps between its marks, so its centre is a mean and needn't be a level. Weight in a distant band can pull a mark far out, and the centre too.", "Densities of states are of both spins, and are converged to about 5%, except beside narrow peaks and in dips. Those at the Fermi level are averaged over about 0.1 eV, so beside a steep edge they take in its tail.", "The rest of the states lies in shells that aren't named, such as most elements' outer s, or in no orbital, as between the atoms. Most metals' empty p shells aren't projected on, so their neighbours' counts and shares take in part of that weight.", "The d shell of La is wide enough to take in part of the neighbours' states, so its weight in the filled states and at the Fermi level can be too high.", "The f shell of La is empty in the free atom, so its count is mixed in from other states, and its weight in the filled states and at the Fermi level depends much on the projection."], "structure": {"cell": {"a": 7.372, "b": 4.301, "c": 7.45, "beta": 109.7}, "sites": [["La", "2m", 0.2494, 0, 0.7516], ["La", "2n", 0.2501, 0.5, 0.2489], ["Ge", "1a", 0, 0, 0], ["As", "1f", 0, 0.5, 0.5], ["S", "1e", 0.5, 0.5, 0], ["S", "1g", 0.5, 0, 0.5]], "relaxed_in": "r²SCAN+rVV10", "starting_structure": "a calculated one from the Alexandria database"}, "values": {"filled_shells": {"La 5d": {"electrons_per_atom": 2.0, "centre_eV": null, "lower_mark_eV": null, "upper_mark_eV": -0.7}, "La 4f": {"electrons_per_atom": 0.2, "centre_eV": -2.11, "lower_mark_eV": -4.7, "upper_mark_eV": -0.4}, "Ge 4s": {"electrons_per_atom": 1.3, "centre_eV": -7.55, "lower_mark_eV": -7.6, "upper_mark_eV": -6.9}, "Ge 4p": {"electrons_per_atom": 3.0, "centre_eV": -1.24, "lower_mark_eV": -1.9, "upper_mark_eV": -0.8}, "As 4s": {"electrons_per_atom": 1.5, "centre_eV": -10.34, "lower_mark_eV": -10.4, "upper_mark_eV": -10.3}, "As 4p": {"electrons_per_atom": 3.7, "centre_eV": -2.38, "lower_mark_eV": -3.0, "upper_mark_eV": -1.9}, "S 3p": {"electrons_per_atom": 4.6, "centre_eV": -4.23, "lower_mark_eV": -4.7, "upper_mark_eV": -3.5}}, "states_at_the_fermi_level_per_eV_per_atom": 0.27, "mean_states_per_eV_per_atom_in_ranges_from_the_fermi_level": {"−1.5 to 0 eV": 0.54, "−0.3 to 0 eV": 0.23, "0 to 0.3 eV": 0.36, "0 to 1.5 eV": 0.61}, "shares_at_the_fermi_level_percent": {"La 5d": 71, "La 4f": 11, "Ge 4p": 7, "S 3p": 4, "As 4p": 3, "the rest": 4}, "states_at_the_fermi_level_per_eV_per_atom_of_its_element": {"La 5d": 0.38, "La 4f": 0.059, "Ge 4s": 0.001, "Ge 4p": 0.15, "As 4s": 0.001, "As 4p": 0.059, "S 3p": 0.042}}, "ground_state": {"method": "r²SCAN+rVV10", "program": "our DFT code", "energy_above_hull_meV_per_atom": 13, "magnetic_order": "none"}, "notes_on_the_results": {"notes": ["Part of La 5d lies far down, among the s bands, which pull its lower mark down to −8.3 eV, and can pull its centre too, which comes out at −2.79 eV, so neither is given as a value.", "Within 1.5 eV of the Fermi level the density of states, per eV and atom and averaged over about 0.1 eV, is highest (1.37) at −1.30 eV. It stays above half of that from −1.48 to −0.98 eV. Within 1.5 eV of the Fermi level it is lowest (0.11) at −0.55 eV."]}, "run_times": {"this_property": ["Our DFT code, r²SCAN+rVV10 single point with density of states (8 atoms, 200 k-points, 1,500-point k-mesh for the density of states): 40 s on 16 vCPUs (AMD EPYC)."]}}